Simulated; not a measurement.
{"formula": "ZnBeTe2", "space_group": "Pmn2_1", "property": "lattice thermal conductivity", "of": {"temperature_K": 600}, "method": {"name": "the phonons' Boltzmann equation with three-phonon, four-phonon and isotope scattering, and wave-like tunnelling between branches, on forces from r²SCAN+rVV10", "program": "The DFT code, phono3py 4.13 and FourPhonon 1.3, with our own scripts for the force constants", "known_error": "In our test of r²SCAN near 300 K on 44 crystals that are bonded in three dimensions, it lay typically 13% above single crystals' measured values and 50% above polycrystals', and one in ten was off by a factor of 2."}, "notes": ["Zn and Be are ordered here on sites with like surroundings, over which a real sample may mix them at random. The conductivity is the ordered model's. Scattering by disorder is left out, so the disordered alloy's may be several times lower, above all where it mixes unlike masses.", "The conductivity is a mean over directions, for the perfect lattice as it is at 0 K, whether or not that survives to this temperature.", "The force constants were fitted to the forces in 178 randomly displaced supercells, with Born charges found by perturbation theory with r²SCAN.", "The strongest bonds set the cubic forces' share, which says little of a loosely held atom.", "The carriers' medians are weighted by the heat that each mode carries, and that of the free path needn't be the product of the other two. These medians follow whichever modes still carry the heat, so more scattering can raise them.", "Branches are counted from the lowest at each wavevector.", "The phonons' mesh has 1,155 wavevectors, and a listed mode's share of the heat is that of all its equivalent wavevectors together. The modes nearest Γ also stand for the longer waves that the mesh misses, so their shares, and those of the lowest frequencies, depend on the mesh. The four-phonon rates are sampled at random, so the lifetime and share of a mode that is scattered mostly that way can be far off.", "Tunnelling between branches is in the conductivity, and is left out of the shares of the heat and of the medians.", "The grains' walls are taken to scatter every phonon. The values by axis within one grain have the bulk crystal's tunnelling.", "An element's sites are numbered in the order in which the structure lists them.", "Wavevectors q are in the reciprocal axes of the conventional cell.", "The values leave out spin–orbit coupling.", "The remaining notes are on the crystal's structure and ground state.", "The gap in r²SCAN+rVV10 is typically 20 to 30% too narrow, by our tests.", "With spin–orbit coupling a gap in r²SCAN+rVV10 is usually too narrow, so it needn't be nearer the real one than the gap without."], "values": {"conductivity_W_per_m_K": 7.9, "conductivity_by_axis_W_per_m_K": {"a": 8.6, "b": 7.6, "c": 7.6}, "isotopically_pure_conductivity_W_per_m_K": 8.1, "conductivity_in_100_nm_grains_W_per_m_K": 4.0, "conductivity_by_axis_within_one_100_nm_grain_W_per_m_K": {"a": 4.7, "b": 3.6, "c": 3.5}, "frequency_below_which_heat_is_carried_in_100_nm_grains_cm-1": {"50%": 59, "90%": 112}, "percent_of_heat_by_the_lowest_three_branches_in_100_nm_grains": 50, "lattice_thermal_diffusivity_mm2_per_s": 5.0, "isochoric_heat_capacity_MJ_per_m3_K": 1.6, "heat_carriers": {"median_free_path_nm": 130, "median_speed_km_per_s": 2.2, "median_lifetime_ps": 53, "percent_of_heat_capacity_that_carries_half_the_heat": 0.8}, "frequency_below_which_heat_is_carried_cm-1": {"50%": 37, "90%": 98}, "percent_of_heat_by_frequency_cm-1": {"0 to 20": 17, "20 to 40": 40, "40 to 60": 15, "60 to 80": 9, "80 to 100": 10, "100 to 120": 6, "over 120": 3}, "percent_of_heat_by_branch": {"1": 30, "2": 23, "3": 18, "4": 4, "5": 2, "6": 4, "7 to 24": 18}, "modes_that_carry_the_most_heat": [{"branch": 1, "at": "q = (1/15, 1/7, 1/11)", "equivalent_wavevectors": 8, "frequency_cm-1": 19, "speed_km_per_s": 2.2, "lifetime_ps": 220, "percent_of_heat": 2.8}, {"branch": 3, "at": "q = (0, 0, 1/11)", "equivalent_wavevectors": 2, "frequency_cm-1": 20, "speed_km_per_s": 3.9, "lifetime_ps": 210, "percent_of_heat": 2.6}, {"branch": 3, "at": "q = (0, 1/7, 0)", "equivalent_wavevectors": 2, "frequency_cm-1": 25, "speed_km_per_s": 4.3, "lifetime_ps": 150, "percent_of_heat": 2.5}, {"branch": 3, "at": "q = (1/15, 1/7, 0)", "equivalent_wavevectors": 4, "frequency_cm-1": 31, "speed_km_per_s": 3.9, "lifetime_ps": 95, "percent_of_heat": 2.1}, {"branch": 2, "at": "q = (1/15, 0, 1/11)", "equivalent_wavevectors": 4, "frequency_cm-1": 17, "speed_km_per_s": 2.3, "lifetime_ps": 260, "percent_of_heat": 1.9}, {"branch": 1, "at": "q = (0, 0, 1/11)", "equivalent_wavevectors": 2, "frequency_cm-1": 14, "speed_km_per_s": 2.6, "lifetime_ps": 340, "percent_of_heat": 1.9}, {"branch": 3, "at": "q = (1/15, 1/7, 1/11)", "equivalent_wavevectors": 8, "frequency_cm-1": 39, "speed_km_per_s": 4.0, "lifetime_ps": 41, "percent_of_heat": 1.7}, {"branch": 3, "at": "q = (0, 1/7, 1/11)", "equivalent_wavevectors": 4, "frequency_cm-1": 35, "speed_km_per_s": 4.5, "lifetime_ps": 56, "percent_of_heat": 1.6}], "heat_capacity_weighted_anharmonic_linewidth_percent_of_frequency": 1.9, "that_linewidth_without_four_phonon_scattering_percent": 0.8, "cubic_forces_at_classical_thermal_displacements_percent_of_harmonic": 26, "four_phonon_percent_of_heat_carrying_phonons_scattering": 17, "tunnelling_percent_of_conductivity": 1}, "structure": {"cell": {"a": 4.134, "b": 8.298, "c": 5.859}, "sites": [["Zn", "2a", 0, 0.1342, 0], ["Be", "2a", 0, 0.6169, 0.0014], ["Te", "2a", 0, 0.3887, 0.2672], ["Te", "2a", 0, 0.8625, 0.229]], "relaxed_in": "r²SCAN+rVV10", "starting_structure": "a calculated one from the Alexandria database"}, "ground_state": {"method": "r²SCAN+rVV10", "program": "dft", "energy_above_hull_meV_per_atom": 13, "magnetic_order": "none"}, "notes_on_the_results": {"notes": ["The conductivity would be 24% higher without four-phonon scattering, and 1% lower in the relaxation-time approximation.", "Our own correction for the longest sound waves, which phono3py's mesh samples poorly, gives 13% of the conductivity.", "By the fitted force constants, the lowest optical mode at Γ is 54 cm⁻¹, moving the atoms mostly along a, with 60% of its kinetic energy on Te (57% on Te2) and 40% on Zn; and the lowest mode of the waves that double the cell, at q = (0, 1/2, 0), is 37 cm⁻¹, moving the atoms mostly along a, with 82% of its kinetic energy on Te (58% on Te1 and 24% on Te2) and 14% on Zn. Under 40 cm⁻¹ the fit can be off by tens of cm⁻¹, and can hide a weak instability.", "A separate calculation of its harmonic spectrum, by frozen waves, found no imaginary mode at its own wavevectors."]}, "run_times": {"this_property": ["Drawing of randomly displaced supercells: 1 s on 4 vCPUs (AMD EPYC).", "r²SCAN+rVV10 single point, 136 runs: from 7 s (32 atoms, 2×2×2 k-mesh) to 27 s (40 atoms, 3×3×3 k-mesh) on 16 vCPUs, summing to 26 min.", "r²SCAN+rVV10 single point, 46 runs: from 15 s (32 atoms, 6 k-points) to 26 s (24 atoms, 12 k-points) on 4 vCPUs (AMD EPYC), summing to 16 min.", "r²SCAN DFPT permittivity and Born charges with their ground state (8 atoms, 80 k-points, 350-point k-mesh for the density and further k-points of its own for the field's response): 47 s on 16 vCPUs (AMD EPYC).", "phono3py and FourPhonon, phonon Boltzmann transport with three-phonon scattering and randomly sampled four-phonon processes, after a fit of force constants to given forces (8 atoms, 1,155 three-phonon q-points): 2.3 min on 16 vCPUs (AMD EPYC).", "Together these used 8.8 vCPU-hours."]}}